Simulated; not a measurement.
{"formula": "Y3P2Te", "space_group": "P6_3/mmc", "property": "relaxed structure and formation energy", "method": {"name": "r²SCAN+rVV10", "program": "dft"}, "notes": ["A learned potential took the relaxation's first steps, and DFT finished it. No distortion of lower symmetry was looked for, except any that an order of spins or orbitals brings, so the crystal may be unstable against one.", "The values with spin–orbit coupling rest on a further run, with no atom moved. All the others leave it out.", "The hull is built from a list of measured and predicted phases of these elements, in the same method. Most of those were relaxed by a learned potential and then loosely by DFT, which in a few left the potential's cell as it was.", "In our tests the cohesive energies of 22 transition metals missed by 0.4 eV per atom on average, and a compound carries its elements' errors in proportion.", "The states at the Fermi level are averaged over about 0.1 eV.", "A label such as Y1 counts that element's sites, in the structure's order.", "The formation energy is relative to hcp Y (ferromagnetic in r²SCAN+rVV10, unlike the real metal; the moments lower that metal by about 40 meV per Y atom), black P (measured enthalpies usually start from red P or else from white P, which lies higher) and trigonal Te."], "caution": "Some of these results are doubtful; see the notes after them.", "structure": {"cell": {"a": 4.08, "c": 20.539}, "sites": [["Y", "2a", 0, 0, 0], ["Y", "4f", "1/3", "2/3", 0.1493], ["P", "4f", "1/3", "2/3", 0.5789], ["Te", "2b", 0, 0, 0.25]], "relaxed_in": "r²SCAN+rVV10", "before_relaxation": {"source": "a guess, made by putting other elements into another crystal's structure, and relaxing or resizing it with learned potentials", "space_group": "P6_3/mmc", "cell": {"a": 4.107, "c": 20.719}, "sites": [["Y", "2a", 0, 0, 0], ["Y", "4f", "1/3", "2/3", 0.1491], ["P", "4f", "1/3", "2/3", 0.5796], ["Te", "2b", 0, 0, 0.25]]}}, "values": {"formation_energy_eV_per_atom": -1.874, "energy_above_hull_meV_per_atom": 0, "cohesive_energy_eV_per_atom": 5.65, "band_gap_eV": 0.0, "states_at_fermi_level_per_eV_per_atom": 0.23, "unenhanced_sommerfeld_coefficient_mJ_per_K2_per_mol_of_atoms": 0.55, "density_g_per_cm3": 5.12, "volume_Å3_per_atom": 24.67, "magnetic_order": "none", "formation_energy_with_spin_orbit_eV_per_atom": -1.872, "band_gap_with_spin_orbit_eV": 0.0, "states_at_fermi_level_with_spin_orbit_per_eV_per_atom": 0.23, "dimensions_of_bonding": 3, "is_polar": false, "nearest_neighbours_Å": {"Y–P": 2.76, "Y–Te": 3.14}, "neighbours": {"Y1": "6 P at 2.86 Å [YP₆ octahedron]", "Y2": "3 P at 2.76 Å and 3 Te at 3.14 Å [YP₃Te₃ octahedron, angles 81 to 95°]", "P": "6 Y (3 at 2.76 and 3 at 2.86 Å)", "Te": "6 Y at 3.14 Å"}, "shortest_distances_of_other_pairs_Å": {"Y–Y": 3.87}, "lowest_mixture_of_other_formulas": [{"formula": "Y4P3Te", "space_group": "P6_3/mmc", "share_of_atoms": 0.667, "formation_energy_eV_per_atom": -1.877, "structure_is_from": "Alexandria"}, {"formula": "Y2PTe", "space_group": "P6_3/mmc", "share_of_atoms": 0.333, "formation_energy_eV_per_atom": -1.838, "structure_is_by_analogy": true}], "energy_above_that_mixture_meV_per_atom": -10}, "notes_on_the_results": {"notes": ["Through its 6 P, Y1 shares edges with 12 Y, and corners with 6 Y (Y–P–Y 177°). Through its 3 P and 3 Te, Y2 shares a face with 1 Y, edges with 9 Y, and corners with 9 Y (Y–P/Te–Y 136 to 177°).", "Learned potentials relaxed some other structures of this formula and put them higher, and DFT didn't calculate them, so one may still be lower. The nearest is in space group P-3m1, and is estimated to lie about 10 meV per atom higher.", "The relaxed crystal is itself among the listed phases, one built by analogy with a form of Sc₃P₂Te.", "No lower state came from starting with parallel spins.", "Its electrons could fill whole bands, but these overlap the next by at least 1.83 eV."], "on_the_method": {"known_error": "On compounds with a large volume per atom in our tests, it missed measured formation enthalpies by 0.06 eV per atom and volumes by 1.7% on average. Its competing phases and elements may have used any of our builds. Put on one zero, their energies agreed within 0.13 meV per atom in nine of ten, but about one magnetic run in fifty ended in another state."}}, "run_times": {"relaxation_and_ground_state": ["The learned potential PET-MAD, first guess at the structure, which DFT may not use (12 atoms): 12 s on 4 vCPUs (AMD EPYC).", "r²SCAN+rVV10 single point, 4 runs (12 atoms): from 11 s (162 k-points, light settings) to 18 s (162 k-points, spin-polarised, light settings) on 4 vCPUs (AMD EPYC), summing to 63 s.", "r²SCAN+rVV10 single point (12 atoms, 432 k-points): 8 s on 16 vCPUs (AMD EPYC).", "r²SCAN+rVV10 relaxation (12 atoms, 162 k-points, 5 steps): 8 s on 16 vCPUs (AMD EPYC).", "r²SCAN+rVV10 single point with band energies (12 atoms, 200 k-points, bands at 96 k-points): 12 s on 16 vCPUs (AMD EPYC).", "r²SCAN+rVV10 single point with density of states (12 atoms, 98 k-points, 784-point k-mesh for the density of states): 9 s on 16 vCPUs (AMD EPYC).", "r²SCAN+rVV10+SOC single point with density of states (12 atoms, 98 k-points, 784-point k-mesh for the density of states): 25 s on 16 vCPUs (AMD EPYC).", "Together these used 22 vCPU-minutes."]}}